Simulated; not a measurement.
{"formula": "GeP2", "space_group": "Pbam", "property": "point defect", "of": {"defect": "Ge vacancy", "site": ["Ge", "4h", 0.1978, 0.7686, 0.5]}, "method": {"name": "HSE06 supercell at one k-point, with the atoms held where r²SCAN+rVV10 left them after a search in PBEsol, and corrected for its size", "program": "VASP 6.6.1, with our DFT code for the band gap and the permittivities, and pydefect 0.10.1 for the correction"}, "notes": ["Charges from +2 to −2 were calculated, in a supercell of 72 atoms whose images lie 10.1 Å apart. There, at one mean-value k-point, away from Γ, VASP relaxed 17 defect structures with PBEsol, and then, with r²SCAN+rVV10, the best at each charge that the defect held. A relaxation stops, often at its first step in the second functional, once it is predicted to gain under 4 meV more in the first or 8 meV in the second, and that gain is counted. One that runs out of steps may have up to 50 meV left. The size correction (after Kumagai and Oba) uses a static permittivity of 9.5 to 12.1 by axis. Of two sites it is on the one that is lowest at a charge of 0, by 0.12 eV in PBEsol. Its other charges were started only there, and on another site its levels may differ.", "The remaining notes are on the crystal's structure and ground state.", "The gap in r²SCAN+rVV10 is typically 20 to 30% too narrow, by our tests."], "caution": "Some of these results are doubtful; see the notes after them.", "structure": {"cell": {"a": 10.056, "b": 14.477, "c": 3.504}, "sites": [["Ge", "4g", 0.0849, 0.1429, 0], ["Ge", "4h", 0.1978, 0.7686, 0.5], ["P", "4g", 0.1561, 0.2957, 0], ["P", "4g", 0.2242, 0.5486, 0], ["P", "4h", 0.0542, 0.8959, 0.5], ["P", "4h", 0.1123, 0.6121, 0.5]], "relaxed_in": "r²SCAN+rVV10", "starting_structure": "a guess, made by putting other elements into another crystal's structure, and relaxing or resizing it with learned potentials"}, "values": {"host_band_gap_eV": 1.64, "stable_charges": [0, -1], "further_charges_may_be_stable": true, "transition_levels": [{"charges": "0/-1", "above_valence_band_eV": 1.41, "below_conduction_band_eV": 0.23}]}, "ground_state": {"method": "r²SCAN+rVV10", "program": "our DFT code", "energy_above_hull_meV_per_atom": 3, "magnetic_order": "none"}, "notes_on_the_results": {"notes": ["VASP then ran HSE06 on four of the defect's structures and on the perfect cell, with the atoms held. Those are the states that were stable in r²SCAN or might become so, and the hybrid hasn't tested any other charge. The valence-band top is the perfect cell's highest level, moved by r²SCAN's step from its k-point to the true top, and the gap of 1.6 eV is HSE06's by our DFT code.", "As the Fermi level rises through the gap, the defect's charge goes from 0 to −1. (0/−1) lies 1.41 eV above the valence-band top and 0.23 eV below the conduction-band bottom. No positive state was found to be stable in the gap (though the crossing (+1/0) lies only 0.06 eV inside the valence band).", "Counting from the valence-band top, the study from r²SCAN+rVV10's energies, in the same gap, has (0/−1) at 1.32 eV.", "At a charge of 0, one P atom nearby moves 2.3 Å, into the empty site, and then has 3 P at 2.19 to 2.33 Å, and 6 atoms have between them formed 3 P–P bonds of 2.19 to 2.33 Å and 1 Ge–Ge bond of 2.80 Å. At a charge of −1, with one unpaired electron and 52% of the atoms' spin on two Ge, one P atom nearby moves 2.3 Å, into the empty site, and then has 3 P at 2.18 to 2.34 Å, and 6 atoms have between them formed 3 P–P bonds of 2.18 to 2.34 Å and 1 Ge–Ge bond of 2.83 Å.", "At a charge of 0 and −1 it has in effect become P on Ge's site beside a vacancy of P. No barrier to that change was calculated, so a plain vacancy may persist, with other levels. Only the nearest neighbours are listed, so longer bonds may be left out.", "The study in r²SCAN has these doubts, which the hybrid hasn't tested. Two or more of the vacancy's holes can bond the anions around it in many ways, and the search began from few of those. In our tests on cations' vacancies a wider one lowered some states by over 1 eV, and changed the stable charges of 25 of 38, mostly by adding a positive one low in the gap. So at the charges that hold that many holes the energy may be too high, and a stable charge or a level may be missing or wrong.", "The remaining notes are on the crystal's structure and ground state.", "Learned potentials relaxed some other structures of this formula and put them higher, and DFT didn't calculate them, so one may still be lower."], "on_the_method": {"known_error": "This sort of defect wasn't checked systematically, but donors' levels deeper than 0.1 eV were 0.3 eV from measured ones on average, and anion vacancies' 0.5 eV."}}, "run_times": {"this_property": ["Our DFT code, r²SCAN single point (24 atoms, 20 k-points): 12 s on 4 vCPUs (AMD EPYC).", "Our DFT code, r²SCAN single point (24 atoms, 84 k-points): 12 s on 16 vCPUs (AMD EPYC).", "Our DFT code, r²SCAN single point with band energies, 2 runs (24 atoms, 20 k-points): 8 s (bands at 14 k-points) and 15 s (bands at 43 k-points) on 16 vCPUs (AMD EPYC).", "Our DFT code, r²SCAN single point with band energies, 2 runs (24 atoms, 20 k-points): 14 s (bands at 7 k-points) and 17 s (bands at 12 k-points) on 4 vCPUs (AMD EPYC).", "Our DFT code, HSE06 single point with band energies (24 atoms, 32 k-points, bands at 3 k-points): 3.4 min on 32 vCPUs (Intel Xeon).", "Our DFT code, r²SCAN single point with band energies (24 atoms, 32 k-points, bands at 4 k-points): 28 s on 4 vCPUs (Intel Xeon).", "Our DFT code, r²SCAN DFPT Γ-point phonons, permittivity and Born charges with their ground state (24 atoms, 60 k-points, further k-points of its own for the field's response): 7.1 min on 16 vCPUs (Intel Xeon).", "pydefect, finite-size charge corrections, 19 runs: 2 to 3 s each on 4 vCPUs (AMD EPYC), summing to 47 s.", "Its runs, timed or not, include those on the perfect crystal, and the semilocal search for the defect's structures."]}}